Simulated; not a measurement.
{"formula": "Hf4FeCo2", "space_group": "R-3m", "property": "altermagnetism and spin splitting", "method": {"name": "r²SCAN", "program": "dft", "known_error": "Its classing of a given order agreed with a second analysis for all 137 antiferromagnets in our tests, so it is as sure as the calculated order and structure."}, "notes": ["The values leave out spin–orbit coupling.", "The remaining notes are on the crystal's structure and ground state.", "r²SCAN puts the magnetic metals Cr, Fe and Co too low in energy beside many of their compounds, so one that has been made can seem unstable, most of all where that element is among its competing phases.", "r²SCAN can give a metal moments that are too large, or that the real one lacks, and can choose the wrong order."], "caution": "The crystal's structure or ground state is in some doubt; see the notes after the results.", "values": {"is_altermagnet": false, "largest_spin_moment_within_a_sphere_μB": 1.01}, "structure": {"cell": {"a": 4.409, "c": 21.41}, "sites": [["Hf", "6c", 0, 0, 0.1266], ["Hf", "6c", 0, 0, 0.3774], ["Fe", "3a", 0, 0, 0], ["Co", "6c", 0, 0, 0.2518]], "relaxed_in": "r²SCAN", "starting_structure": "a calculated one from the Alexandria database"}, "ground_state": {"method": "r²SCAN", "program": "dft", "energy_above_hull_meV_per_atom": 143, "magnetic_order": "antiferromagnetic"}, "notes_on_the_results": {"notes": ["In the calculated order, spins are opposed in 1/3 of the Co–Fe pairs at 3.09 Å and in 2/3 of the Co–Co pairs at 4.32 Å. The real crystal's pattern can be another.", "It isn't an altermagnet, since a translation takes one spin's atoms to the other's, which makes the two spins' bands the same at every k-point. None of the orders that were searched is one.", "The remaining notes are on the crystal's structure and ground state.", "In its magnetic order, a distortion strains the crystal by up to 0.3% and shifts atoms by up to 0.01 Å, which is averaged out in the structure that is given."]}}